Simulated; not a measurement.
{"material": "amorphous SiO₂/largely crystalline HfO₂ with an oxide layer of 75% Ag and 25% Mg", "family": "dipole layers between amorphous silica and largely crystalline hafnia", "design": {"dopant": "Mg", "codopant": "Ag", "share": 75}, "added_cations_1e14_per_cm2": {"Ag": 5.44, "Mg": 1.81}, "method": "Learned potentials made this structure. NEP89 quenched the two films, and PET-MAD relaxed them, and then, with every mass set to 25 u, melted the middle of the stack at 5000 K, held it at 3200 K for 4.5 ps, cooled it to 1400 K in 9 ps and then to 100 K, and relaxed it. r²SCAN at 500 eV (PAW, Γ point, dipole correction) then relaxed it for up to 12 steps, towards 0.12 eV/Å. Atoms tagged 0 stayed where the potentials put them, and those tagged 2 moved as one body. The undoped stacks' and crystalline oxides' values were calculated beforehand in the DFT code, with the same PAW files. A threshold shift is the vacuum step of a blank, which is the same stack with a layer of HfO₂, less this stack's.", "check_against_measurements": "This method missed its check: for six elements, differences between mean shifts were 0.32 V off, where 0.25 was allowed and predicting no change gives 0.44. That supports a large change's direction, and not its size. The other quantities are unchecked. No measured shift was compared for Ag.", "limits": "There is no silicon channel, gate metal or fixed charge, and the layer was put at the interface by hand. The potentials have no explicit long-range electrostatics. PET-MAD's energies favour large dipoles more than r²SCAN's do, so it probably exaggerates differences between layers. The slab's free faces can set its gap. The melt's height is fixed by an assumed volume for each oxide, which the added thickness mostly repeats.", "note": "This is one small glass. Its step scatters from glass to glass by 0.6 to 1.2 V, depending on the layer, so only the mean of many is a prediction. A state's shares are as the DFT code divides it among the atoms, and another division would give other shares.", "zero_of_the_shifts": "The blank only adds HfO₂ to HfO₂, which should shift nothing, yet its vacuum step lies 0.26 ± 0.05 V from that of the stack with no layer, for an unknown cause. So the zero of these shifts is unsure by about that much, and those from the blank were mostly more negative than the measured ones.", "threshold_shift_of_all_cells_V": {"mean": -0.831, "standard_error": 0.078, "cells": 123, "mean_from_the_stack_with_no_layer": -0.569}, "r2SCAN": {"vacuum_step_hafnia_less_silica_eV": -0.344, "slab_gap_eV": 2.283, "highest_filled_state_shares": {"O": 0.36, "Si": 0.02, "Hf": 0.0, "Ag": 0.61, "Mg": 0.0}, "lowest_empty_state_shares": {"O": 0.43, "Si": 0.05, "Hf": 0.03, "Ag": 0.48, "Mg": 0.01}, "threshold_shift_V": -1.485, "largest_force_left_eV_per_angstrom": 0.608, "dopants": {"Ag": {"effective_coordination_number": 3.04, "oxygen_bond_angstrom": 2.311, "share_of_its_oxygens_on_Si": 0.89, "share_of_its_oxygens_on_Hf": 0.28}, "Mg": {"effective_coordination_number": 4.16, "oxygen_bond_angstrom": 2.041, "share_of_its_oxygens_on_Si": 0.56, "share_of_its_oxygens_on_Hf": 0.67}}, "Si_O_Si_bridges": 42, "oxygens_on_one_Si": 12, "O_O_bonds": 0}, "structure_from_the_learned_potentials": {"cell_angstrom": [10.5, 10.5, 28.0], "elements": "O O Si O O Si O O O O Si Si O Si O O Si Si Si O Si O O O Si Si O O O O Si Si O O O O Si O O O O O Si O Si Si O Si O O O O Si O O O O O O O O Si O Si Si Si O O Si O O O O O Hf O O O O O O Hf Hf Hf Hf O Hf Hf O O O O O O O Hf O Hf O O O O O O Hf O Hf Hf O O Hf O Hf O O O O O Hf Hf Hf O O Hf O O O Hf O O O Hf Hf O O Hf O O O O Hf Hf O O Ag Ag O O Ag Mg Mg Ag Ag O O O Ag", "tags": "1001110011011110011100101001010001101000000101000011000101100111111101012112212121111221111122222121122112221122212211111111222211122122121122221111111111111", "positions_angstrom": [[0.111, 3.076, 11.023], [4.109, 6.675, 7.219], [1.584, 4.051, 7.742], [8.836, 9.485, 12.331], [7.213, 6.661, 10.678], [0.933, 4.471, 10.8], [2.352, 7.379, 5.466], [8.678, 5.124, 7.36], [4.505, 0.936, 10.295], [8.76, 1.197, 10.812], [1.629, 8.667, 6.187], [6.677, 3.933, 12.466], [4.502, 6.595, 10.626], [2.333, 8.838, 9.21], [7.608, 6.568, 15.905], [1.655, 8.47, 7.813], [7.398, 9.168, 8.276], [3.608, 7.705, 11.419], [6.968, 8.105, 15.802], [0.602, 3.51, 14.102], [3.836, 0.393, 6.044], [2.869, 3.189, 7.274], [3.322, 3.242, 13.76], [0.127, 3.354, 7.578], [1.998, 4.225, 13.661], [7.943, 5.652, 5.996], [7.91, 9.407, 5.176], [2.214, 7.888, 10.498], [6.96, 10.434, 7.355], [0.006, 5.756, 10.824], [5.672, 6.67, 7.639], [6.789, 10.482, 5.734], [5.194, 10.15, 5.494], [2.101, 10.466, 9.494], [2.59, 3.55, 18.072], [5.534, 3.272, 6.401], [8.033, 10.299, 11.232], [0.074, 8.82, 5.699], [6.182, 8.06, 8.335], [6.534, 6.389, 6.308], [7.602, 4.289, 5.123], [2.514, 9.981, 5.792], [3.943, 3.288, 6.045], [4.449, 9.089, 11.532], [9.007, 8.393, 5.901], [4.939, 0.096, 11.702], [3.984, 0.674, 7.65], [2.973, 6.073, 6.213], [8.116, 2.613, 7.026], [3.692, 1.853, 5.29], [2.045, 4.497, 12.001], [1.788, 4.278, 9.375], [9.042, 3.619, 7.874], [3.614, 4.779, 5.391], [7.008, 1.477, 5.09], [5.845, 4.472, 11.14], [8.846, 6.849, 5.348], [2.136, 5.533, 14.561], [5.761, 2.65, 12.788], [8.65, 8.45, 7.5], [5.913, 5.393, 8.607], [3.704, 0.162, 9.119], [6.533, 0.166, 11.783], [9.045, 2.763, 10.824], [4.517, 2.157, 13.704], [5.92, 5.853, 10.254], [6.885, 4.794, 13.799], [8.643, 3.469, 9.41], [7.038, 2.917, 5.86], [7.839, 9.553, 9.762], [1.665, 5.462, 6.964], [4.118, 0.798, 12.904], [0.457, 5.926, 22.904], [3.138, 7.367, 12.89], [0.722, 4.125, 18.865], [8.097, 7.667, 20.895], [5.377, 0.672, 21.09], [3.942, 9.052, 8.967], [8.141, 2.416, 22.849], [4.704, 9.282, 19.271], [0.452, 2.426, 22.909], [3.723, 9.023, 17.145], [0.715, 7.729, 18.842], [8.949, 5.837, 17.335], [3.517, 5.49, 17.755], [0.45, 9.429, 22.91], [6.849, 4.167, 22.476], [6.278, 7.69, 19.089], [8.203, 9.214, 16.083], [5.726, 2.48, 19.264], [10.174, 7.41, 17.206], [10.31, 0.966, 17.283], [8.097, 4.165, 20.891], [8.141, 9.412, 22.855], [5.376, 4.172, 21.086], [1.599, 7.677, 22.481], [0.126, 0.674, 21.093], [8.925, 10.19, 17.758], [2.847, 7.683, 20.894], [5.097, 1.94, 15.188], [6.313, 8.379, 14.4], [8.097, 0.664, 20.897], [5.376, 7.675, 21.088], [7.574, 1.278, 17.949], [3.753, 2.391, 16.749], [0.124, 7.677, 21.094], [4.261, 2.423, 21.376], [6.848, 7.668, 22.479], [7.664, 4.07, 17.071], [4.447, 0.623, 17.495], [1.597, 0.677, 22.484], [8.146, 5.911, 22.85], [9.512, 2.421, 21.378], [3.258, 7.03, 16.539], [5.7, 2.42, 22.904], [2.892, 9.428, 22.854], [9.864, 5.722, 19.25], [9.556, 2.798, 19.286], [7.604, 3.15, 18.782], [2.247, 7.599, 14.64], [0.175, 2.264, 15.818], [9.461, 1.126, 14.717], [1.77, 5.906, 18.732], [5.878, 0.481, 18.926], [2.848, 4.175, 20.89], [2.898, 5.927, 22.845], [2.895, 2.43, 22.852], [9.514, 5.921, 21.377], [5.807, 8.174, 17.036], [3.032, 9.303, 15.374], [4.675, 4.276, 16.588], [9.51, 9.424, 21.381], [6.846, 0.667, 22.481], [2.113, 1.911, 15.869], [5.704, 5.921, 22.9], [4.264, 5.924, 21.372], [10.387, 4.136, 17.032], [0.126, 4.172, 21.092], [7.459, 6.272, 18.563], [7.248, 9.454, 18.861], [1.602, 4.174, 22.479], [4.26, 9.424, 21.379], [5.699, 9.42, 22.907], [2.847, 0.681, 20.897], [7.338, 1.465, 15.023], [7.023, 7.527, 12.63], [4.678, 6.21, 19.161], [2.09, 8.91, 18.192], [10.43, 7.138, 12.462], [6.399, 4.859, 15.725], [9.484, 9.68, 14.203], [3.807, 3.32, 10.657], [9.102, 6.781, 9.44], [8.16, 3.486, 11.97], [9.871, 9.26, 19.264], [0.431, 8.269, 14.205], [9.261, 4.801, 13.903]]}, "structure_after_r2SCAN": {"cell_angstrom": [10.5, 10.5, 28.0], "elements": "O O Si O O Si O O O O Si Si O Si O O Si Si Si O Si O O O Si Si O O O O Si Si O O O O Si O O O O O Si O Si Si O Si O O O O Si O O O O O O O O Si O Si Si Si O O Si O O O O O Hf O O O O O O Hf Hf Hf Hf O Hf Hf O O O O O O O Hf O Hf O O O O O O Hf O Hf Hf O O Hf O Hf O O O O O Hf Hf Hf O O Hf O O O Hf O O O Hf Hf O O Hf O O O O Hf Hf O O Ag Ag O O Ag Mg Mg Ag Ag O O O Ag", "tags": "1001110011011110011100101001010001101000000101000011000101100111111101012112212121111221111122222121122112221122212211111111222211122122121122221111111111111", "positions_angstrom": [[0.192, 2.935, 10.924], [4.109, 6.675, 7.219], [1.584, 4.051, 7.742], [9.185, 9.361, 12.102], [7.269, 6.595, 10.563], [0.993, 4.35, 10.759], [2.352, 7.379, 5.466], [8.678, 5.124, 7.36], [4.776, 0.655, 10.218], [8.718, 1.164, 10.797], [1.629, 8.667, 6.187], [6.775, 3.753, 12.411], [4.514, 6.382, 10.648], [2.378, 8.763, 9.21], [8.338, 6.088, 15.626], [1.655, 8.47, 7.813], [7.398, 9.168, 8.276], [3.621, 7.489, 11.445], [7.81, 7.682, 15.746], [0.835, 3.124, 13.97], [3.836, 0.393, 6.044], [2.869, 3.189, 7.274], [3.565, 3.004, 13.472], [0.127, 3.354, 7.578], [2.188, 3.913, 13.557], [7.943, 5.652, 5.996], [7.91, 9.407, 5.176], [2.277, 7.752, 10.458], [6.96, 10.434, 7.355], [0.026, 5.612, 10.726], [5.672, 6.67, 7.639], [6.789, 10.482, 5.734], [5.194, 10.15, 5.494], [2.228, 10.382, 9.567], [3.092, 2.965, 17.924], [5.534, 3.272, 6.401], [8.197, 10.174, 11.195], [0.074, 8.82, 5.699], [6.182, 8.06, 8.335], [6.534, 6.389, 6.308], [7.602, 4.289, 5.123], [2.514, 9.981, 5.792], [3.943, 3.288, 6.045], [4.557, 8.814, 11.475], [9.007, 8.393, 5.901], [5.115, -0.202, 11.625], [3.984, 0.674, 7.65], [2.973, 6.073, 6.213], [8.116, 2.613, 7.026], [3.692, 1.853, 5.29], [2.111, 4.365, 11.943], [1.857, 4.237, 9.349], [9.042, 3.619, 7.874], [3.614, 4.779, 5.391], [7.008, 1.477, 5.09], [5.997, 4.345, 11.079], [8.846, 6.849, 5.348], [2.35, 5.144, 14.552], [5.947, 2.37, 12.531], [8.65, 8.45, 7.5], [5.913, 5.393, 8.607], [3.813, 0.037, 9.09], [6.7, -0.203, 11.846], [9.108, 2.7, 10.792], [4.732, 1.89, 13.503], [5.973, 5.752, 10.246], [6.822, 4.549, 13.776], [8.657, 3.433, 9.407], [7.038, 2.917, 5.86], [7.941, 9.496, 9.721], [1.665, 5.462, 6.964], [4.281, 0.51, 12.797], [1.098, 5.351, 22.706], [3.108, 7.147, 12.895], [1.283, 3.545, 18.703], [8.738, 7.092, 20.698], [6.018, 0.097, 20.893], [3.97, 8.926, 8.858], [8.782, 1.84, 22.652], [5.294, 8.719, 19.043], [1.092, 1.851, 22.712], [4.285, 8.464, 16.969], [1.381, 7.147, 18.655], [9.664, 5.327, 17.084], [4.09, 4.932, 17.665], [1.091, 8.854, 22.713], [7.49, 3.591, 22.279], [6.92, 7.207, 18.911], [9.026, 8.649, 16.288], [6.235, 1.931, 19.083], [11.16, 6.682, 16.862], [11.002, 0.505, 17.155], [8.738, 3.589, 20.694], [8.782, 8.837, 22.658], [6.017, 3.596, 20.889], [2.24, 7.102, 22.284], [0.768, 0.099, 20.896], [9.575, 9.834, 17.764], [3.488, 7.108, 20.697], [5.431, 1.608, 14.926], [7.604, 8.308, 14.293], [8.738, 0.088, 20.7], [6.017, 7.1, 20.891], [8.098, 0.814, 17.766], [4.18, 1.852, 16.569], [0.765, 7.101, 20.897], [4.902, 1.847, 21.179], [7.488, 7.092, 22.282], [8.218, 3.635, 16.978], [4.977, 0.08, 17.227], [2.238, 0.101, 22.287], [8.787, 5.336, 22.653], [10.153, 1.846, 21.181], [3.864, 6.486, 16.487], [6.341, 1.845, 22.706], [3.534, 8.853, 22.657], [10.438, 5.17, 19.019], [10.114, 2.209, 19.1], [8.153, 2.628, 18.635], [2.27, 7.187, 14.735], [0.618, 1.78, 15.633], [9.707, 0.697, 14.713], [2.382, 5.309, 18.714], [6.399, -0.035, 18.684], [3.489, 3.6, 20.693], [3.539, 5.352, 22.648], [3.536, 1.855, 22.655], [10.155, 5.346, 21.18], [6.492, 7.708, 16.772], [3.351, 8.779, 15.315], [5.194, 3.704, 16.512], [10.151, 8.848, 21.184], [7.487, 0.092, 22.284], [2.591, 1.47, 15.554], [6.345, 5.345, 22.703], [4.906, 5.348, 21.175], [10.941, 3.57, 16.854], [0.767, 3.596, 20.895], [8.173, 5.97, 18.216], [7.827, 8.999, 18.78], [2.243, 3.599, 22.282], [4.901, 8.849, 21.182], [6.34, 8.845, 22.71], [3.488, 0.106, 20.7], [7.615, 1.133, 14.801], [7.579, 7.224, 12.524], [5.369, 5.633, 18.969], [2.717, 8.397, 18.106], [10.598, 7.0, 12.327], [6.871, 4.43, 15.708], [9.486, 9.263, 14.113], [3.911, 3.307, 10.663], [9.21, 6.82, 9.409], [8.325, 3.454, 11.993], [10.515, 8.65, 19.064], [0.562, 7.98, 14.152], [9.542, 4.819, 13.733]]}, "run_times": ["melt and quench of 2 cells with the learned potential PET-MAD, 64 runs (157 atoms): 2,581 to 6,597 s each on 4 vCPUs (AMD EPYC, Intel Xeon).", "r²SCAN relaxation, 125 runs (157 atoms): 120 to 1,118 s each on 16 vCPUs (AMD EPYC, Intel Xeon).", "HSE06 single point, 4 runs (157 atoms): 373 to 488 s each on 16 vCPUs (AMD EPYC)."]}